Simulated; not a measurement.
{"material": "amorphous Al₀.₈Lu₀.₂O₁.₅ on GaN", "family": "amorphous insulators on GaN and silicon carbide", "design": {"channel": "GaN", "host": "Al", "guest": "Lu", "share": 0.2, "nitrogen": 0}, "what": "one periodic stack of amorphous Al₀.₈Lu₀.₂O₁.₅ and GaN(0001), with two interfaces", "formula": "Al40Ga120Lu10H18N120O84", "method": "Quenched from the melt with the learned potential PET-MAD, and partly relaxed in r²SCAN with the channel's inner planes held. The barriers use this stack's line-up, HSE06 edges for the channel, and dielectric-dependent PBE0 edges for the vibrating glass. The channel is two mirrored halves, whose backs are capped with hydrogen and face each other across a gap.", "check_against_measurements": {"summary": "Barriers for holes were compared with 18 photoemission values from three groups, mostly of simple oxides on GaN. A change of insulator within one group's values was 0.63 eV off, against 1.03 eV for predicting no change, but among the metal oxides alone it was hardly better than predicting no change. Barriers for electrons failed the same check (1.6 eV off, no better than no change), and oxynitrides, the interface's own dipole and the other properties are unchecked.", "properties": {"barrier for holes": {"bar": "missed, with an error in a change of 0.63 eV, where 0.5 was allowed and predicting no change gives 1.03", "least_change_taken_as_resolved": "0.65 eV"}}, "failed": {"barrier for electrons": "an error in a change of 1.63 eV, against a bar of 0.50 and 1.60 for predicting no change"}}, "known_limit": "Against 12 measured cases on GaN and SiC, ten of this method's conduction edges were within about 0.8 eV, as often high as low. MgO's was about 3 eV too low, and that of an oxide of Al and Ti 1.5 eV too high. So a change in the barrier for electrons between insulators was no better than predicting none.", "caveats": ["By our own rule, a cell is partly crystallised if its cations' strongest Bragg peak is over half a perfect crystal's. Glassy ones have 0.15 to 0.4 of it, and some lie between.", "The hybrid's gaps of these glasses can miss those of real films by about 2 eV either way. Silica's is 9.9 eV against a measured 8.9 (Afanas'ev and Stesmans, 2000), and MgO's barriers on GaN are 2.3 eV for holes and 0.1 for electrons, against a measured 1.2 and 2.8 (Supardan and colleagues, 2019)."], "against_photoemission": "This very pair wasn't compared. In the check's Al₂O₃ on GaN, the insulator's conduction edge over the channel's valence edge is 0.13 eV above the median of 3 series of measurements (whose values span 0.8 eV), and the barrier for holes is within 0.1 eV of the median of 2 series of measurements (whose values span 0.8 eV). This design may miss by another amount.", "quench_ps": 13.8, "partly_crystallised": false, "strongest_bragg_peak_of_the_cations": 0.208, "barriers_ev": {"electrons": 2.357, "holes": 1.384}, "r2scan_gap_at_one_k_point_ev": 2.082, "largest_force_left_ev_angstrom": 0.074, "structure_from_learned_potential": {"lattice_angstrom": [[9.567, 5.524, 0.0], [-9.567, 5.524, 0.0], [0.0, 0.0, 45.947]], "sites_fractional": [["Ga", 0.9949, 0.4952, 0.6102], ["Ga", 0.1648, 0.8275, 0.6118], ["Ga", 0.9993, 0.9982, 0.61], ["Ga", 0.1649, 0.3312, 0.612], ["Ga", 0.3316, 0.6625, 0.6122], ["Ga", 0.3303, 0.1615, 0.61], ["Ga", 0.4965, 0.4982, 0.6091], ["Ga", 0.6645, 0.8335, 0.6083], ["Ga", 0.4903, 0.9917, 0.6131], ["Ga", 0.6573, 0.3312, 0.6102], ["Ga", 0.8305, 0.6648, 0.6077], ["Ga", 0.8326, 0.1653, 0.6104], ["N", 0.1626, 0.661, 0.5974], ["N", 0.3272, 0.9922, 0.5964], ["N", 0.1634, 0.1642, 0.5971], ["N", 0.3298, 0.4964, 0.5965], ["N", 0.4968, 0.8298, 0.5967], ["N", 0.4954, 0.332, 0.5954], ["N", 0.6658, 0.666, 0.5958], ["N", 0.8333, 0.9999, 0.5961], ["N", 0.6615, 0.1634, 0.5991], ["N", 0.829, 0.4973, 0.5967], ["N", 0.9986, 0.8309, 0.5969], ["N", 0.9973, 0.3313, 0.5966], ["Ga", 0.1667, 0.6662, 0.5547], ["Ga", 0.3327, 0.9987, 0.5544], ["Ga", 0.1667, 0.1671, 0.5544], ["Ga", 0.3324, 0.4997, 0.5544], ["Ga", 0.4987, 0.8328, 0.5544], ["Ga", 0.4993, 0.3332, 0.5536], ["Ga", 0.6661, 0.6664, 0.5533], ["Ga", 0.8338, 0.0004, 0.5537], ["Ga", 0.6654, 0.1655, 0.5551], ["Ga", 0.833, 0.4991, 0.5538], ["Ga", 0.001, 0.8337, 0.554], ["Ga", 0.0002, 0.3331, 0.5542], ["N", 0.0, 0.5, 0.5402], ["N", 0.1667, 0.8333, 0.5402], ["N", 0.0, 0.0, 0.5402], ["N", 0.1667, 0.3333, 0.5402], ["N", 0.3333, 0.6667, 0.5402], ["N", 0.3333, 0.1667, 0.5402], ["N", 0.5, 0.5, 0.5402], ["N", 0.6667, 0.8333, 0.5402], ["N", 0.5, 0.0, 0.5402], ["N", 0.6667, 0.3333, 0.5402], ["N", 0.8333, 0.6667, 0.5402], ["N", 0.8333, 0.1667, 0.5402], ["Ga", 0.0, 0.5, 0.4976], ["Ga", 0.1667, 0.8333, 0.4976], ["Ga", 0.0, 0.0, 0.4976], ["Ga", 0.1667, 0.3333, 0.4976], ["Ga", 0.3333, 0.6667, 0.4976], ["Ga", 0.3333, 0.1667, 0.4976], ["Ga", 0.5, 0.5, 0.4976], ["Ga", 0.6667, 0.8333, 0.4976], ["Ga", 0.5, 0.0, 0.4976], ["Ga", 0.6667, 0.3333, 0.4976], ["Ga", 0.8333, 0.6667, 0.4976], ["Ga", 0.8333, 0.1667, 0.4976], ["N", 0.1667, 0.6667, 0.4837], ["N", 0.3333, 1.0, 0.4837], ["N", 0.1667, 0.1667, 0.4837], ["N", 0.3333, 0.5, 0.4837], ["N", 0.5, 0.8333, 0.4837], ["N", 0.5, 0.3333, 0.4837], ["N", 0.6667, 0.6667, 0.4837], ["N", 0.8333, 1.0, 0.4837], ["N", 0.6667, 0.1667, 0.4837], ["N", 0.8333, 0.5, 0.4837], ["N", 0.0, 0.8333, 0.4837], ["N", 1.0, 0.3333, 0.4837], ["Ga", 0.1667, 0.6667, 0.4411], ["Ga", 0.3333, 1.0, 0.4411], ["Ga", 0.1667, 0.1667, 0.4411], ["Ga", 0.3333, 0.5, 0.4411], ["Ga", 0.5, 0.8333, 0.4411], ["Ga", 0.5, 0.3333, 0.4411], ["Ga", 0.6667, 0.6667, 0.4411], ["Ga", 0.8333, 1.0, 0.4411], ["Ga", 0.6667, 0.1667, 0.4411], ["Ga", 0.8333, 0.5, 0.4411], ["Ga", 0.0, 0.8333, 0.4411], ["Ga", 1.0, 0.3333, 0.4411], ["N", 0.0, 0.5, 0.4271], ["N", 0.1667, 0.8333, 0.4271], ["N", 0.0, 0.0, 0.4271], ["N", 0.1667, 0.3333, 0.4271], ["N", 0.3333, 0.6667, 0.4271], ["N", 0.3333, 0.1667, 0.4271], ["N", 0.5, 0.5, 0.4271], ["N", 0.6667, 0.8333, 0.4271], ["N", 0.5, 0.0, 0.4271], ["N", 0.6667, 0.3333, 0.4271], ["N", 0.8333, 0.6667, 0.4271], ["N", 0.8333, 0.1667, 0.4271], ["Ga", 0.0, 0.5, 0.3846], ["Ga", 0.1667, 0.8333, 0.3846], ["Ga", 0.0, 0.0, 0.3846], ["Ga", 0.1667, 0.3333, 0.3846], ["Ga", 0.3333, 0.6667, 0.3846], ["Ga", 0.3333, 0.1667, 0.3846], ["Ga", 0.5, 0.5, 0.3846], ["Ga", 0.6667, 0.8333, 0.3846], ["Ga", 0.5, 0.0, 0.3846], ["Ga", 0.6667, 0.3333, 0.3846], ["Ga", 0.8333, 0.6667, 0.3846], ["Ga", 0.8333, 0.1667, 0.3846], ["N", 0.1667, 0.6667, 0.3706], ["N", 0.3333, 1.0, 0.3706], ["N", 0.1667, 0.1667, 0.3706], ["N", 0.3333, 0.5, 0.3706], ["N", 0.5, 0.8333, 0.3706], ["N", 0.5, 0.3333, 0.3706], ["N", 0.6667, 0.6667, 0.3706], ["N", 0.8333, 1.0, 0.3706], ["N", 0.6667, 0.1667, 0.3706], ["N", 0.8333, 0.5, 0.3706], ["N", 0.0, 0.8333, 0.3706], ["N", 1.0, 0.3333, 0.3706], ["H", 0.3333, 1.0, 0.3484], ["H", 0.1667, 0.1667, 0.3484], ["H", 0.3333, 0.5, 0.3484], ["H", 0.5, 0.8333, 0.3484], ["H", 0.6667, 0.6667, 0.3484], ["H", 0.6667, 0.1667, 0.3484], ["H", 0.8333, 0.5, 0.3484], ["H", 0.0, 0.8333, 0.3484], ["H", 1.0, 0.3333, 0.3484], ["Ga", 0.0086, 0.5018, 0.9981], ["Ga", 0.17, 0.8338, 0.9994], ["Ga", 0.0039, 0.997, 0.0009], ["Ga", 0.1783, 0.3341, 0.002], ["Ga", 0.3353, 0.6658, 0.0014], ["Ga", 0.342, 0.1654, 0.0009], ["Ga", 0.5082, 0.4995, 0.0016], ["Ga", 0.6654, 0.8301, 0.0029], ["Ga", 0.5009, 0.9977, 0.0055], ["Ga", 0.6768, 0.3281, 0.9971], ["Ga", 0.8369, 0.6745, 0.9958], ["Ga", 0.8434, 0.1662, 0.0013], ["N", 0.1689, 0.6658, 0.0137], ["N", 0.3317, 0.9983, 0.0157], ["N", 0.1717, 0.1637, 0.0144], ["N", 0.3414, 0.5017, 0.0143], ["N", 0.4997, 0.8285, 0.0167], ["N", 0.5118, 0.3335, 0.0137], ["N", 0.6729, 0.6657, 0.0142], ["N", 0.836, 0.9969, 0.0142], ["N", 0.675, 0.1653, 0.0148], ["N", 0.8397, 0.5051, 0.0097], ["N", 0.9999, 0.8302, 0.0135], ["N", 0.01, 0.3374, 0.0142], ["Ga", 0.1665, 0.6665, 0.0563], ["Ga", 0.3317, 0.9995, 0.0574], ["Ga", 0.1673, 0.1658, 0.0569], ["Ga", 0.3346, 0.5006, 0.057], ["Ga", 0.4996, 0.8321, 0.0581], ["Ga", 0.5021, 0.3331, 0.0563], ["Ga", 0.6683, 0.6662, 0.0567], ["Ga", 0.8338, 0.9999, 0.0569], ["Ga", 0.6684, 0.1678, 0.057], ["Ga", 0.8341, 0.5013, 0.0548], ["Ga", 0.9993, 0.8321, 0.0561], ["Ga", 0.0015, 0.3347, 0.0567], ["N", 0.0, 0.5, 0.0705], ["N", 0.1667, 0.8333, 0.0705], ["N", 0.0, 0.0, 0.0705], ["N", 0.1667, 0.3333, 0.0705], ["N", 0.3333, 0.6667, 0.0705], ["N", 0.3333, 0.1667, 0.0705], ["N", 0.5, 0.5, 0.0705], ["N", 0.6667, 0.8333, 0.0705], ["N", 0.5, 0.0, 0.0705], ["N", 0.6667, 0.3333, 0.0705], ["N", 0.8333, 0.6667, 0.0705], ["N", 0.8333, 0.1667, 0.0705], ["Ga", 0.0, 0.5, 0.1131], ["Ga", 0.1667, 0.8333, 0.1131], ["Ga", 0.0, 0.0, 0.1131], ["Ga", 0.1667, 0.3333, 0.1131], ["Ga", 0.3333, 0.6667, 0.1131], ["Ga", 0.3333, 0.1667, 0.1131], ["Ga", 0.5, 0.5, 0.1131], ["Ga", 0.6667, 0.8333, 0.1131], ["Ga", 0.5, 0.0, 0.1131], ["Ga", 0.6667, 0.3333, 0.1131], ["Ga", 0.8333, 0.6667, 0.1131], ["Ga", 0.8333, 0.1667, 0.1131], ["N", 0.1667, 0.6667, 0.127], ["N", 0.3333, 1.0, 0.127], ["N", 0.1667, 0.1667, 0.127], ["N", 0.3333, 0.5, 0.127], ["N", 0.5, 0.8333, 0.127], ["N", 0.5, 0.3333, 0.127], ["N", 0.6667, 0.6667, 0.127], ["N", 0.8333, 1.0, 0.127], ["N", 0.6667, 0.1667, 0.127], ["N", 0.8333, 0.5, 0.127], ["N", 0.0, 0.8333, 0.127], ["N", 1.0, 0.3333, 0.127], ["Ga", 0.1667, 0.6667, 0.1696], ["Ga", 0.3333, 1.0, 0.1696], ["Ga", 0.1667, 0.1667, 0.1696], ["Ga", 0.3333, 0.5, 0.1696], ["Ga", 0.5, 0.8333, 0.1696], ["Ga", 0.5, 0.3333, 0.1696], ["Ga", 0.6667, 0.6667, 0.1696], ["Ga", 0.8333, 1.0, 0.1696], ["Ga", 0.6667, 0.1667, 0.1696], ["Ga", 0.8333, 0.5, 0.1696], ["Ga", 0.0, 0.8333, 0.1696], ["Ga", 1.0, 0.3333, 0.1696], ["N", 0.0, 0.5, 0.1835], ["N", 0.1667, 0.8333, 0.1835], ["N", 0.0, 0.0, 0.1835], ["N", 0.1667, 0.3333, 0.1835], ["N", 0.3333, 0.6667, 0.1835], ["N", 0.3333, 0.1667, 0.1835], ["N", 0.5, 0.5, 0.1835], ["N", 0.6667, 0.8333, 0.1835], ["N", 0.5, 0.0, 0.1835], ["N", 0.6667, 0.3333, 0.1835], ["N", 0.8333, 0.6667, 0.1835], ["N", 0.8333, 0.1667, 0.1835], ["Ga", 0.0, 0.5, 0.2261], ["Ga", 0.1667, 0.8333, 0.2261], ["Ga", 0.0, 0.0, 0.2261], ["Ga", 0.1667, 0.3333, 0.2261], ["Ga", 0.3333, 0.6667, 0.2261], ["Ga", 0.3333, 0.1667, 0.2261], ["Ga", 0.5, 0.5, 0.2261], ["Ga", 0.6667, 0.8333, 0.2261], ["Ga", 0.5, 0.0, 0.2261], ["Ga", 0.6667, 0.3333, 0.2261], ["Ga", 0.8333, 0.6667, 0.2261], ["Ga", 0.8333, 0.1667, 0.2261], ["N", 0.1667, 0.6667, 0.24], ["N", 0.3333, 1.0, 0.24], ["N", 0.1667, 0.1667, 0.24], ["N", 0.3333, 0.5, 0.24], ["N", 0.5, 0.8333, 0.24], ["N", 0.5, 0.3333, 0.24], ["N", 0.6667, 0.6667, 0.24], ["N", 0.8333, 1.0, 0.24], ["N", 0.6667, 0.1667, 0.24], ["N", 0.8333, 0.5, 0.24], ["N", 0.0, 0.8333, 0.24], ["N", 1.0, 0.3333, 0.24], ["H", 0.3333, 1.0, 0.2622], ["H", 0.1667, 0.1667, 0.2622], ["H", 0.3333, 0.5, 0.2622], ["H", 0.5, 0.8333, 0.2622], ["H", 0.6667, 0.6667, 0.2622], ["H", 0.6667, 0.1667, 0.2622], ["H", 0.8333, 0.5, 0.2622], ["H", 0.0, 0.8333, 0.2622], ["H", 1.0, 0.3333, 0.2622], ["Lu", 0.3649, 0.5251, 0.6817], ["O", 0.1573, 0.5659, 0.8506], ["Al", 0.9116, 0.8766, 0.9322], ["O", 0.2368, 0.5174, 0.9047], ["Lu", 0.2304, 0.8844, 0.8139], ["Al", 0.8119, 0.4888, 0.6663], ["O", 0.9789, 0.9664, 0.6514], ["O", 0.9235, 0.2706, 0.7026], ["O", 0.5409, 0.5558, 0.7795], ["O", 0.8247, 0.6604, 0.6544], ["O", 0.2624, 0.4944, 0.798], ["O", 0.2983, 0.9992, 0.9086], ["O", 0.8067, 0.6578, 0.7503], ["Al", 0.5338, 0.1918, 0.8243], ["O", 0.8741, 0.4673, 0.7631], ["O", 0.6704, 0.2126, 0.8007], ["Al", 0.4868, 0.8304, 0.9497], ["O", 0.5828, 0.8211, 0.7519], ["O", 0.5452, 0.1893, 0.6916], ["Al", 0.9054, 0.0783, 0.7299], ["O", 0.7125, 0.2923, 0.9593], ["Al", 0.3747, 0.3313, 0.9459], ["O", 0.8062, 0.9272, 0.9128], ["Al", 0.0987, 0.3723, 0.7213], ["O", 0.7883, 0.7748, 0.8066], ["Al", 0.56, 0.3637, 0.8874], ["O", 0.3546, 0.1617, 0.648], ["O", 0.9418, 0.454, 0.6509], ["Lu", 0.4877, 0.1012, 0.9324], ["O", 0.447, 0.0173, 0.8332], ["O", 0.8059, 0.7187, 0.9546], ["O", 0.4337, 0.2299, 0.7992], ["Lu", 0.4095, 0.6155, 0.7577], ["O", 0.4038, 0.3238, 0.9088], ["O", 0.6614, 0.5416, 0.8943], ["O", 0.2956, 0.4392, 0.7294], ["O", 0.1815, 0.7048, 0.9116], ["O", 0.4319, 0.7886, 0.8705], ["O", 0.0799, 0.4253, 0.7558], ["O", 0.1378, 0.0079, 0.8068], ["O", 0.4589, 0.9487, 0.6509], ["O", 0.5197, 0.5341, 0.6487], ["O", 0.2883, 0.1716, 0.7503], ["Al", 0.7405, 0.2271, 0.8821], ["Al", 0.6267, 0.6604, 0.9426], ["O", 0.0902, 0.1947, 0.9118], ["O", 0.0673, 0.2829, 0.8537], ["Al", 0.2303, 0.6177, 0.815], ["O", 0.8073, 0.9609, 0.7017], ["O", 0.7009, 0.8397, 0.6485], ["Al", 0.2604, 0.6649, 0.8814], ["O", 0.3842, 0.1908, 0.9615], ["Lu", 0.7204, 0.217, 0.7173], ["Al", 0.0494, 0.1778, 0.9476], ["Al", 0.4693, 0.0115, 0.6853], ["O", 0.0243, 0.4769, 0.9559], ["Al", 0.7558, 0.4823, 0.739], ["Lu", 0.248, 0.3448, 0.8822], ["O", 0.1354, 0.8139, 0.9612], ["Al", 0.9531, 0.8239, 0.7384], ["O", 0.7982, 0.4606, 0.7035], ["Al", 1.0, 0.3938, 0.8463], ["O", 0.7979, 0.1252, 0.7509], ["O", 0.6133, 0.2474, 0.9002], ["O", 0.4376, 0.498, 0.8574], ["O", 0.3079, 0.9215, 0.7033], ["Al", 0.2614, 0.8846, 0.7397], ["Al", 0.1838, 0.5774, 0.9355], ["Lu", 0.4937, 0.4293, 0.8179], ["Al", 0.0051, 0.341, 0.6673], ["O", 0.3206, 0.6499, 0.6512], ["O", 0.1216, 0.8933, 0.7565], ["Al", 0.6217, 0.877, 0.8937], ["O", 0.1714, 0.6974, 0.7368], ["O", 0.6061, 0.6809, 0.6982], ["Al", 0.5779, 0.6237, 0.879], ["Al", 0.2767, 0.2731, 0.7225], ["O", 0.4139, 0.0074, 0.7621], ["Al", 0.8064, 0.3878, 0.7991], ["O", 0.7183, 0.4888, 0.8047], ["O", 0.6691, 0.7905, 0.8632], ["O", 0.612, 0.7915, 0.9644], ["O", 0.0375, 0.879, 0.908], ["O", 0.1886, 0.1287, 0.8617], ["Lu", 0.9159, 0.1014, 0.8832], ["Al", 0.5915, 0.8305, 0.7125], ["Lu", 0.2279, 0.7111, 0.685], ["O", 0.4005, 0.709, 0.709], ["Al", 0.7248, 0.6342, 0.7852], ["O", 0.6083, 0.3131, 0.746], ["O", 0.0973, 0.1964, 0.7934], ["Al", 0.4972, 0.8901, 0.8384], ["O", 0.919, 0.0085, 0.8426], ["O", 0.1202, 0.79, 0.6513], ["O", 0.2129, 0.3156, 0.9617], ["O", 0.3277, 0.6708, 0.9598], ["O", 0.1527, 0.3415, 0.6513], ["O", 0.6492, 0.9343, 0.8175], ["Al", 0.6671, 0.6776, 0.6641], ["Al", 0.4825, 0.2776, 0.6705], ["Al", 0.1201, 0.0561, 0.771], ["O", 0.6503, 0.3737, 0.6499], ["O", 0.09, 0.2028, 0.7223], ["O", 0.866, 0.1583, 0.6505], ["O", 0.3775, 0.7792, 0.8109], ["O", 0.8304, 0.3479, 0.8547], ["O", 0.1184, 0.6613, 0.7957], ["Al", 0.1795, 0.9804, 0.8793], ["O", 0.3949, 0.3343, 0.694], ["Al", 0.8685, 0.3136, 0.9438], ["O", 0.1719, 0.854, 0.8561], ["Al", 0.1634, 0.8445, 0.925], ["Lu", 0.6175, 0.9994, 0.7763], ["Al", 0.0939, 0.3507, 0.7887], ["Al", 0.0874, 0.1077, 0.8289], ["Al", 0.4506, 0.1883, 0.763], ["O", 0.5108, 0.4961, 0.96], ["O", 0.8744, 0.2688, 0.908], ["O", 0.5379, 0.3098, 0.8506], ["O", 0.6982, 0.0508, 0.874], ["Al", 0.9975, 0.8269, 0.6664], ["O", 0.5935, 0.9944, 0.7066], ["O", 0.4679, 0.9616, 0.9674], ["Al", 0.7593, 0.8727, 0.8306], ["O", 0.0054, 0.0086, 0.9601], ["O", 0.5389, 0.9336, 0.9192], ["O", 0.9079, 0.1939, 0.9623], ["Al", 0.059, 0.5752, 0.762], ["O", 0.5497, 0.6944, 0.9122], ["O", 0.1389, 0.4868, 0.6919], ["O", 0.9513, 0.974, 0.7523], ["O", 0.9805, 0.8053, 0.7027], ["Al", 0.8404, 0.9966, 0.6647], ["O", 0.9706, 0.3813, 0.808]]}, "structure_after_r2scan": {"lattice_angstrom": [[9.567, 5.524, 0.0], [-9.567, 5.524, 0.0], [0.0, 0.0, 45.947]], "sites_fractional": [["Ga", 0.9951, 0.499, 0.6099], ["Ga", 0.1656, 0.8312, 0.6117], ["Ga", 0.0001, 0.002, 0.6101], ["Ga", 0.1655, 0.3353, 0.6121], ["Ga", 0.3321, 0.6658, 0.6119], ["Ga", 0.3316, 0.1658, 0.6101], ["Ga", 0.4981, 0.5023, 0.6093], ["Ga", 0.6659, 0.8378, 0.6083], ["Ga", 0.4911, 0.9951, 0.6133], ["Ga", 0.6582, 0.3351, 0.6102], ["Ga", 0.8314, 0.6689, 0.6081], ["Ga", 0.834, 0.1694, 0.6104], ["N", 0.1631, 0.6646, 0.5972], ["N", 0.3283, 0.9962, 0.5965], ["N", 0.1641, 0.1679, 0.5972], ["N", 0.3311, 0.4997, 0.5965], ["N", 0.498, 0.8336, 0.5967], ["N", 0.4964, 0.3359, 0.5953], ["N", 0.6672, 0.6701, 0.5958], ["N", 0.8346, 0.0037, 0.5959], ["N", 0.6625, 0.167, 0.599], ["N", 0.8295, 0.5013, 0.5965], ["N", 0.9992, 0.8344, 0.5968], ["N", 0.9981, 0.3353, 0.5964], ["Ga", 0.1667, 0.6667, 0.5547], ["Ga", 0.3328, 0.9992, 0.5546], ["Ga", 0.1668, 0.1676, 0.5546], ["Ga", 0.3325, 0.4999, 0.5545], ["Ga", 0.4989, 0.8334, 0.5545], ["Ga", 0.4993, 0.3337, 0.5537], ["Ga", 0.6664, 0.6668, 0.5535], ["Ga", 0.834, 0.0009, 0.5538], ["Ga", 0.6654, 0.1659, 0.5552], ["Ga", 0.833, 0.4998, 0.5538], ["Ga", 0.001, 0.8341, 0.5541], ["Ga", 0.0004, 0.3336, 0.5543], ["N", 0.0, 0.5, 0.5402], ["N", 0.1667, 0.8333, 0.5402], ["N", 0.0, 0.0, 0.5402], ["N", 0.1667, 0.3333, 0.5402], ["N", 0.3333, 0.6667, 0.5402], ["N", 0.3333, 0.1667, 0.5402], ["N", 0.5, 0.5, 0.5402], ["N", 0.6667, 0.8333, 0.5402], ["N", 0.5, 0.0, 0.5402], ["N", 0.6667, 0.3333, 0.5402], ["N", 0.8333, 0.6667, 0.5402], ["N", 0.8333, 0.1667, 0.5402], ["Ga", 0.0, 0.5, 0.4976], ["Ga", 0.1667, 0.8333, 0.4976], ["Ga", 0.0, 0.0, 0.4976], ["Ga", 0.1667, 0.3333, 0.4976], ["Ga", 0.3333, 0.6667, 0.4976], ["Ga", 0.3333, 0.1667, 0.4976], ["Ga", 0.5, 0.5, 0.4976], ["Ga", 0.6667, 0.8333, 0.4976], ["Ga", 0.5, 0.0, 0.4976], ["Ga", 0.6667, 0.3333, 0.4976], ["Ga", 0.8333, 0.6667, 0.4976], ["Ga", 0.8333, 0.1667, 0.4976], ["N", 0.1667, 0.6667, 0.4837], ["N", 0.3333, 1.0, 0.4837], ["N", 0.1667, 0.1667, 0.4837], ["N", 0.3333, 0.5, 0.4837], ["N", 0.5, 0.8333, 0.4837], ["N", 0.5, 0.3333, 0.4837], ["N", 0.6667, 0.6667, 0.4837], ["N", 0.8333, 1.0, 0.4837], ["N", 0.6667, 0.1667, 0.4837], ["N", 0.8333, 0.5, 0.4837], ["N", 0.0, 0.8333, 0.4837], ["N", 1.0, 0.3333, 0.4837], ["Ga", 0.1667, 0.6667, 0.4411], ["Ga", 0.3333, 1.0, 0.4411], ["Ga", 0.1667, 0.1667, 0.4411], ["Ga", 0.3333, 0.5, 0.4411], ["Ga", 0.5, 0.8333, 0.4411], ["Ga", 0.5, 0.3333, 0.4411], ["Ga", 0.6667, 0.6667, 0.4411], ["Ga", 0.8333, 1.0, 0.4411], ["Ga", 0.6667, 0.1667, 0.4411], ["Ga", 0.8333, 0.5, 0.4411], ["Ga", 0.0, 0.8333, 0.4411], ["Ga", 1.0, 0.3333, 0.4411], ["N", 0.0, 0.5, 0.4271], ["N", 0.1667, 0.8333, 0.4271], ["N", 0.0, 0.0, 0.4271], ["N", 0.1667, 0.3333, 0.4271], ["N", 0.3333, 0.6667, 0.4271], ["N", 0.3333, 0.1667, 0.4271], ["N", 0.5, 0.5, 0.4271], ["N", 0.6667, 0.8333, 0.4271], ["N", 0.5, 0.0, 0.4271], ["N", 0.6667, 0.3333, 0.4271], ["N", 0.8333, 0.6667, 0.4271], ["N", 0.8333, 0.1667, 0.4271], ["Ga", 0.0, 0.5, 0.3846], ["Ga", 0.1667, 0.8333, 0.3846], ["Ga", 0.0, 0.0, 0.3846], ["Ga", 0.1667, 0.3333, 0.3846], ["Ga", 0.3333, 0.6667, 0.3846], ["Ga", 0.3333, 0.1667, 0.3846], ["Ga", 0.5, 0.5, 0.3846], ["Ga", 0.6667, 0.8333, 0.3846], ["Ga", 0.5, 0.0, 0.3846], ["Ga", 0.6667, 0.3333, 0.3846], ["Ga", 0.8333, 0.6667, 0.3846], ["Ga", 0.8333, 0.1667, 0.3846], ["N", 0.1667, 0.6667, 0.3706], ["N", 0.3333, 1.0, 0.3706], ["N", 0.1667, 0.1667, 0.3706], ["N", 0.3333, 0.5, 0.3706], ["N", 0.5, 0.8333, 0.3706], ["N", 0.5, 0.3333, 0.3706], ["N", 0.6667, 0.6667, 0.3706], ["N", 0.8333, 1.0, 0.3706], ["N", 0.6667, 0.1667, 0.3706], ["N", 0.8333, 0.5, 0.3706], ["N", 0.0, 0.8333, 0.3706], ["N", 1.0, 0.3333, 0.3706], ["H", 0.3333, 1.0, 0.3484], ["H", 0.1667, 0.1667, 0.3484], ["H", 0.3333, 0.5, 0.3484], ["H", 0.5, 0.8333, 0.3484], ["H", 0.6667, 0.6667, 0.3484], ["H", 0.6667, 0.1667, 0.3484], ["H", 0.8333, 0.5, 0.3484], ["H", 0.0, 0.8333, 0.3484], ["H", 1.0, 0.3333, 0.3484], ["Ga", 0.0065, 0.5027, 0.9981], ["Ga", 0.1681, 0.8349, 0.9993], ["Ga", 0.0014, 0.9977, 0.0005], ["Ga", 0.1754, 0.3348, 0.0021], ["Ga", 0.3342, 0.6675, 0.0004], ["Ga", 0.3392, 0.1658, 0.001], ["Ga", 0.5062, 0.5013, 0.0008], ["Ga", 0.6629, 0.829, 0.0016], ["Ga", 0.4988, 0.9961, 0.0044], ["Ga", 0.673, 0.329, 0.9975], ["Ga", 0.8348, 0.6758, 0.995], ["Ga", 0.8395, 0.1663, 0.0015], ["N", 0.1677, 0.6668, 0.0135], ["N", 0.3311, 0.9991, 0.0155], ["N", 0.1692, 0.1642, 0.0145], ["N", 0.3394, 0.5028, 0.014], ["N", 0.4985, 0.828, 0.0164], ["N", 0.509, 0.335, 0.0137], ["N", 0.6714, 0.6658, 0.0139], ["N", 0.8332, 0.9968, 0.0139], ["N", 0.6717, 0.1652, 0.0146], ["N", 0.8379, 0.5058, 0.0098], ["N", 0.9977, 0.8313, 0.0134], ["N", 0.0074, 0.3378, 0.0142], ["Ga", 0.1666, 0.6667, 0.0561], ["Ga", 0.3318, 0.9996, 0.0572], ["Ga", 0.1669, 0.1657, 0.0568], ["Ga", 0.3345, 0.5011, 0.0567], ["Ga", 0.4996, 0.832, 0.0577], ["Ga", 0.5019, 0.3336, 0.0562], ["Ga", 0.6682, 0.6664, 0.0563], ["Ga", 0.8331, 0.9995, 0.0566], ["Ga", 0.6677, 0.1674, 0.0568], ["Ga", 0.834, 0.5019, 0.0546], ["Ga", 0.9988, 0.8321, 0.0559], ["Ga", 0.0012, 0.3348, 0.0566], ["N", 0.0, 0.5, 0.0705], ["N", 0.1667, 0.8333, 0.0705], ["N", 0.0, 0.0, 0.0705], ["N", 0.1667, 0.3333, 0.0705], ["N", 0.3333, 0.6667, 0.0705], ["N", 0.3333, 0.1667, 0.0705], ["N", 0.5, 0.5, 0.0705], ["N", 0.6667, 0.8333, 0.0705], ["N", 0.5, 0.0, 0.0705], ["N", 0.6667, 0.3333, 0.0705], ["N", 0.8333, 0.6667, 0.0705], ["N", 0.8333, 0.1667, 0.0705], ["Ga", 0.0, 0.5, 0.1131], ["Ga", 0.1667, 0.8333, 0.1131], ["Ga", 0.0, 0.0, 0.1131], ["Ga", 0.1667, 0.3333, 0.1131], ["Ga", 0.3333, 0.6667, 0.1131], ["Ga", 0.3333, 0.1667, 0.1131], ["Ga", 0.5, 0.5, 0.1131], ["Ga", 0.6667, 0.8333, 0.1131], ["Ga", 0.5, 0.0, 0.1131], ["Ga", 0.6667, 0.3333, 0.1131], ["Ga", 0.8333, 0.6667, 0.1131], ["Ga", 0.8333, 0.1667, 0.1131], ["N", 0.1667, 0.6667, 0.127], ["N", 0.3333, 1.0, 0.127], ["N", 0.1667, 0.1667, 0.127], ["N", 0.3333, 0.5, 0.127], ["N", 0.5, 0.8333, 0.127], ["N", 0.5, 0.3333, 0.127], ["N", 0.6667, 0.6667, 0.127], ["N", 0.8333, 1.0, 0.127], ["N", 0.6667, 0.1667, 0.127], ["N", 0.8333, 0.5, 0.127], ["N", 0.0, 0.8333, 0.127], ["N", 1.0, 0.3333, 0.127], ["Ga", 0.1667, 0.6667, 0.1696], ["Ga", 0.3333, 1.0, 0.1696], ["Ga", 0.1667, 0.1667, 0.1696], ["Ga", 0.3333, 0.5, 0.1696], ["Ga", 0.5, 0.8333, 0.1696], ["Ga", 0.5, 0.3333, 0.1696], ["Ga", 0.6667, 0.6667, 0.1696], ["Ga", 0.8333, 1.0, 0.1696], ["Ga", 0.6667, 0.1667, 0.1696], ["Ga", 0.8333, 0.5, 0.1696], ["Ga", 0.0, 0.8333, 0.1696], ["Ga", 1.0, 0.3333, 0.1696], ["N", 0.0, 0.5, 0.1835], ["N", 0.1667, 0.8333, 0.1835], ["N", 0.0, 0.0, 0.1835], ["N", 0.1667, 0.3333, 0.1835], ["N", 0.3333, 0.6667, 0.1835], ["N", 0.3333, 0.1667, 0.1835], ["N", 0.5, 0.5, 0.1835], ["N", 0.6667, 0.8333, 0.1835], ["N", 0.5, 0.0, 0.1835], ["N", 0.6667, 0.3333, 0.1835], ["N", 0.8333, 0.6667, 0.1835], ["N", 0.8333, 0.1667, 0.1835], ["Ga", 0.0, 0.5, 0.2261], ["Ga", 0.1667, 0.8333, 0.2261], ["Ga", 0.0, 0.0, 0.2261], ["Ga", 0.1667, 0.3333, 0.2261], ["Ga", 0.3333, 0.6667, 0.2261], ["Ga", 0.3333, 0.1667, 0.2261], ["Ga", 0.5, 0.5, 0.2261], ["Ga", 0.6667, 0.8333, 0.2261], ["Ga", 0.5, 0.0, 0.2261], ["Ga", 0.6667, 0.3333, 0.2261], ["Ga", 0.8333, 0.6667, 0.2261], ["Ga", 0.8333, 0.1667, 0.2261], ["N", 0.1667, 0.6667, 0.24], ["N", 0.3333, 1.0, 0.24], ["N", 0.1667, 0.1667, 0.24], ["N", 0.3333, 0.5, 0.24], ["N", 0.5, 0.8333, 0.24], ["N", 0.5, 0.3333, 0.24], ["N", 0.6667, 0.6667, 0.24], ["N", 0.8333, 1.0, 0.24], ["N", 0.6667, 0.1667, 0.24], ["N", 0.8333, 0.5, 0.24], ["N", 0.0, 0.8333, 0.24], ["N", 1.0, 0.3333, 0.24], ["H", 0.3333, 1.0, 0.2622], ["H", 0.1667, 0.1667, 0.2622], ["H", 0.3333, 0.5, 0.2622], ["H", 0.5, 0.8333, 0.2622], ["H", 0.6667, 0.6667, 0.2622], ["H", 0.6667, 0.1667, 0.2622], ["H", 0.8333, 0.5, 0.2622], ["H", 0.0, 0.8333, 0.2622], ["H", 1.0, 0.3333, 0.2622], ["Lu", 0.3678, 0.5364, 0.6817], ["O", 0.1473, 0.5745, 0.8504], ["Al", 0.9024, 0.8799, 0.9321], ["O", 0.2261, 0.5228, 0.9036], ["Lu", 0.2205, 0.8969, 0.814], ["Al", 0.8112, 0.496, 0.6658], ["O", 0.9807, 0.9732, 0.6514], ["O", 0.9222, 0.2841, 0.7022], ["O", 0.5347, 0.5701, 0.7788], ["O", 0.8266, 0.6689, 0.6538], ["O", 0.2554, 0.5112, 0.7977], ["O", 0.2911, 0.005, 0.9087], ["O", 0.805, 0.6744, 0.7498], ["Al", 0.5341, 0.2105, 0.825], ["O", 0.8734, 0.4823, 0.7612], ["O", 0.6661, 0.2278, 0.8001], ["Al", 0.4859, 0.8233, 0.9471], ["O", 0.5812, 0.8355, 0.7518], ["O", 0.5479, 0.2019, 0.6912], ["Al", 0.9056, 0.0914, 0.7301], ["O", 0.7035, 0.2944, 0.9594], ["Al", 0.3643, 0.329, 0.9462], ["O", 0.7989, 0.9317, 0.9122], ["Al", 0.098, 0.386, 0.7211], ["O", 0.7796, 0.7846, 0.807], ["Al", 0.5486, 0.374, 0.8892], ["O", 0.3533, 0.173, 0.6482], ["O", 0.9395, 0.4599, 0.6503], ["Lu", 0.4817, 0.1015, 0.9329], ["O", 0.4419, 0.0356, 0.8338], ["O", 0.8019, 0.7178, 0.9535], ["O", 0.4334, 0.248, 0.7998], ["Lu", 0.4024, 0.6324, 0.7573], ["O", 0.388, 0.3233, 0.9089], ["O", 0.6347, 0.554, 0.902], ["O", 0.2945, 0.453, 0.7291], ["O", 0.1742, 0.7108, 0.9117], ["O", 0.4222, 0.7977, 0.8699], ["O", 0.0765, 0.4387, 0.7554], ["O", 0.1325, 0.0241, 0.8072], ["O", 0.4569, 0.9569, 0.6512], ["O", 0.5223, 0.5442, 0.6486], ["O", 0.2876, 0.1875, 0.7509], ["Al", 0.7309, 0.2359, 0.8829], ["Al", 0.6209, 0.6486, 0.9389], ["O", 0.0792, 0.2021, 0.9119], ["O", 0.06, 0.2902, 0.8522], ["Al", 0.2211, 0.6322, 0.8151], ["O", 0.8102, 0.9722, 0.7019], ["O", 0.7046, 0.849, 0.6483], ["Al", 0.2503, 0.6728, 0.881], ["O", 0.3758, 0.1895, 0.9616], ["Lu", 0.7211, 0.2318, 0.7181], ["Al", 0.0396, 0.1804, 0.9477], ["Al", 0.472, 0.0239, 0.6854], ["O", 0.0175, 0.4797, 0.956], ["Al", 0.7532, 0.4992, 0.7381], ["Lu", 0.2361, 0.3487, 0.8821], ["O", 0.1313, 0.8192, 0.9614], ["Al", 0.9557, 0.8386, 0.7385], ["O", 0.7954, 0.4742, 0.7029], ["Al", 0.991, 0.4022, 0.8457], ["O", 0.7983, 0.1379, 0.7511], ["O", 0.6054, 0.2592, 0.9012], ["O", 0.4306, 0.5037, 0.8586], ["O", 0.3102, 0.9351, 0.7034], ["Al", 0.2656, 0.9011, 0.74], ["Al", 0.1758, 0.5817, 0.9351], ["Lu", 0.4924, 0.4465, 0.8177], ["Al", 0.0058, 0.3513, 0.6673], ["O", 0.3229, 0.6589, 0.6508], ["O", 0.124, 0.9081, 0.7568], ["Al", 0.6128, 0.8884, 0.8927], ["O", 0.1841, 0.714, 0.7382], ["O", 0.6105, 0.6938, 0.6982], ["Al", 0.5579, 0.6339, 0.8807], ["Al", 0.2763, 0.2867, 0.7226], ["O", 0.4181, 0.0272, 0.7616], ["Al", 0.8018, 0.4026, 0.7967], ["O", 0.715, 0.5031, 0.8029], ["O", 0.6585, 0.7951, 0.8636], ["O", 0.6083, 0.7846, 0.9636], ["O", 0.0296, 0.8836, 0.9081], ["O", 0.1782, 0.136, 0.8621], ["Lu", 0.9056, 0.1094, 0.8832], ["Al", 0.5953, 0.8441, 0.7125], ["Lu", 0.2343, 0.7253, 0.6847], ["O", 0.4052, 0.7224, 0.7082], ["Al", 0.7189, 0.6494, 0.7842], ["O", 0.6066, 0.331, 0.7458], ["O", 0.092, 0.2108, 0.793], ["Al", 0.4865, 0.9041, 0.8382], ["O", 0.9088, 0.0178, 0.8424], ["O", 0.1209, 0.7968, 0.6511], ["O", 0.2046, 0.3148, 0.9619], ["O", 0.3214, 0.6691, 0.9591], ["O", 0.1536, 0.3529, 0.6511], ["O", 0.6386, 0.942, 0.8179], ["Al", 0.6692, 0.6872, 0.6642], ["Al", 0.4818, 0.2881, 0.6707], ["Al", 0.1201, 0.0731, 0.7714], ["O", 0.6496, 0.3825, 0.6493], ["O", 0.0894, 0.2166, 0.7217], ["O", 0.8696, 0.1657, 0.6502], ["O", 0.3663, 0.7953, 0.8109], ["O", 0.8245, 0.3561, 0.8561], ["O", 0.1071, 0.6731, 0.7959], ["Al", 0.1712, 0.9881, 0.8795], ["O", 0.3952, 0.3457, 0.6941], ["Al", 0.8599, 0.3173, 0.9442], ["O", 0.163, 0.8621, 0.8562], ["Al", 0.1561, 0.8504, 0.9251], ["Lu", 0.616, 0.0141, 0.7766], ["Al", 0.0883, 0.3648, 0.7886], ["Al", 0.0781, 0.1221, 0.829], ["Al", 0.4514, 0.2064, 0.7636], ["O", 0.5032, 0.4928, 0.9596], ["O", 0.8626, 0.271, 0.9086], ["O", 0.5433, 0.3334, 0.8515], ["O", 0.6884, 0.06, 0.8736], ["Al", 0.0, 0.8349, 0.6667], ["O", 0.598, 0.0082, 0.706], ["O", 0.4639, 0.9542, 0.9668], ["Al", 0.7491, 0.8809, 0.831], ["O", 0.9966, 0.0113, 0.9599], ["O", 0.536, 0.9441, 0.9189], ["O", 0.8986, 0.1963, 0.9624], ["Al", 0.0591, 0.5907, 0.7617], ["O", 0.5312, 0.7079, 0.9133], ["O", 0.1391, 0.5, 0.6916], ["O", 0.9533, 0.9883, 0.7521], ["O", 0.9842, 0.8154, 0.703], ["Al", 0.8435, 0.0054, 0.6649], ["O", 0.9621, 0.3937, 0.8074]]}, "definitions": "The barrier for holes is the channel's valence edge less the insulator's, and that for electrons is the insulator's conduction edge less the channel's. By our own rule, the glass's valence edge passes over one filled level for every 20 anions, which in oxides usually puts it 0.2 to 0.7 eV under the highest, and with nitrogen can put it further. Its conduction edge passes over up to as many empty levels that are spread over fewer than ten atoms.", "run_times": ["r²SCAN and HSE06 on the channel's crystal (4 atoms): 11 s on 16 vCPUs (Intel Xeon).", "melt, quench and vibrations of the glass with PET-MAD, 6 runs (115 atoms): 2,633 to 2,758 s each on 4 vCPUs (AMD EPYC).", "r²SCAN relaxation of the glass in the DFT code, 6 runs (115 atoms): 88 to 269 s each on 16 vCPUs (AMD EPYC).", "levels of the glass in the DFT code, once with HSE06 and twice with dielectric-dependent PBE0, 6 runs (115 atoms): 212 to 676 s each on 16 vCPUs (AMD EPYC, Intel Xeon).", "melt and quench of the insulator on the channel with PET-MAD, 10 runs (302 atoms): 816 to 1,777 s each on 16 vCPUs (AMD EPYC, Intel Xeon).", "r²SCAN relaxation of the stack in the DFT code, 10 runs (392 atoms): 327 to 624 s each on 16 vCPUs (AMD EPYC, Intel Xeon)."]}